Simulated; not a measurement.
{"title": "Diffusion of Ca through ordered Ti₂CN, by Ti vacancies", "series": ["Ca in conducting nitrides, on a metal's site", "Guests in ordered Ti₂CN, on the Ti site"], "method": "Plane-wave PAW DFT in our DFT code, in a neutral periodic cell of the ideal crystal, of fixed size, at 0 K, with no zero-point energy or spin–orbit coupling. The learned potential PET-OMat-S 1.0 proposed starting structures, and gives none of the values. r²SCAN relaxed them with quicker settings: a 2×2×2 k-mesh, a smearing of 0.2 eV, coarser grids, larger cores for a host's late metals, and plane waves that fade out around 390 eV. r²SCAN's energies are single points at those structures, on a 6×6×6 mesh (interpolated from a coarser one) with that cutoff at 510 eV and a search for lower electronic and magnetic states, and are extrapolated from a smearing of 0.1 eV to none. PBEsol, RPBE and optB86b-vdW gave single points on the coarse mesh, with spin only where r²SCAN has moments and with those structures stretched to each one's own lattice, and take r²SCAN's correction for the mesh.", "search": "The potential found 25 forms and tried 101 paths between them. r²SCAN then made 15 relaxations, screened the saddles that could matter by single points, and made 19 climbing-image elastic bands, from bent starts. No saddle's vibrations were calculated. The search allows one vacancy, within 5.4 Å of the guest, and at most one host atom on a wrong site, so it leaves out clusters of vacancies. This is diffusion through the perfect lattice, while in a real film grain boundaries are often much faster.", "definitions": "The migration barrier is the highest saddle of the lowest path found on which the guest can travel without end, over the defect's lowest form. The pair has to travel as a whole, so the vacancy must also get round the guest, or leave it and come back. A binding energy is positive where the two attract. The activation energies are the highest saddle over the lone guest on its site, with and without the cost of making the vacancy, and hold at low temperature while few guests are paired. But where a vacancy costs less than the binding energy, most guests on these sites are paired in equilibrium, so the one with equilibrium vacancies counts from the pair, and equals the migration barrier. Clusters aren't allowed for. A guest that prefers another sort of site has to pay that difference too. A removed host atom joins its own pure element (hexagonal close-packed Ti; diamond; N₂ gas), so energies for different sites aren't for one equilibrium. A relaxation volume is by how much the defect would swell the crystal at a fixed shape (which the bulk modulus also assumes), and directions are on the conventional cell's three axes.", "known_errors": "Against measurements, the main method's activation energies with equilibrium vacancies, taken at a pure element's chemical potential or midway between the two and not at these records' narrower limits, were 51% off on average (2.25 eV, and at worst 101% too high, for Mo in MoSi₂) for 10 cases in TiC, ZrC, NbC, NiAl, MoSi₂, TiSi₂, CoSi₂ and TiN, and 9 were too high. That misses our mark for the values. The other functionals erred alike. The cell's size and the search's limits explain a part. The rest, which wasn't tested, is probably that real samples are off stoichiometry, and diffuse by clusters of defects or along boundaries. So diffusion in a real film may be many decades faster. The barrier wasn't checked apart from the other terms. In tests, a final mesh 1.6 times as dense moved 9 barriers by 0.01 eV on average (0.4% of their size, and 0.03 eV at most), and 21 vacancies' formation energies by 0.03 eV on average (1.4% of their size, and 0.13 eV at most). Cells of twice the size moved 14 barriers by 0.09 eV on average (3.0% of their size, and 0.39 eV at most), and 12 vacancies' formation energies by 0.07 eV on average (2.3% of their size, and 0.29 eV at most). VASP in our DFT code's place moved 7 barriers by 0.01 eV on average (0.3% of their size, and 0.02 eV at most), and 4 vacancies' formation energies by 0.01 eV on average (0.3% of their size, and 0.02 eV at most). The search can miss a lower path or form. Of 53 routes that a test searched again, twice as hard and with other potentials, 4 ended with a saddle or a resting form over 0.1 eV lower, and 2 with one that much higher, by up to 23% of the barrier. Binding energies are less sure in proportion. The denser mesh moved 7 of them by 0.03 eV on average (9% of their size, and 0.06 eV at most), and the larger cells moved 10 by 0.04 eV (10%, and 0.14 eV at most).", "host": {"name": "ordered Ti₂CN", "structure": "rock salt with C and N in the γ-LiFeO₂ order, as a model of the random alloy", "space_group": "I4_1/amd (141)", "r²SCAN lattice constants, Å": [4.272, 4.272, 8.582], "r²SCAN bulk modulus, GPa": 280, "supercell": "128 sites, at least 12.08 Å from their images", "formation energy, eV per atom": {"r²SCAN": -1.54, "PBEsol": -1.47, "RPBE": -1.24, "optB86b-vdW": -1.49}, "r²SCAN mean Bader charges, e": {"Ti": 1.83, "C": -1.9, "N": -1.76}}, "values": {"migration barrier, eV": {"r²SCAN": 4.4, "PBEsol": 4.48, "RPBE": 4.09, "optB86b-vdW": 4.37}, "vacancy's formation energy, eV": {"against pure Ti": {"r²SCAN": 5.65, "PBEsol": 6.03, "RPBE": 5.2, "optB86b-vdW": 5.8}}, "activation energy with equilibrium vacancies, eV": {"against pure Ti": {"r²SCAN": 10.03, "PBEsol": 10.52, "RPBE": 9.28, "optB86b-vdW": 10.17}}, "binding energy of the lowest pair, eV": {"r²SCAN": 0.01, "PBEsol": -0.01, "RPBE": 0.01, "optB86b-vdW": 0.0}, "activation energy at a fixed concentration of vacancies, eV": {"r²SCAN": 4.38, "PBEsol": 4.49, "RPBE": 4.07, "optB86b-vdW": 4.37}, "r²SCAN binding energy of a pair 5.24 Å apart, partly with the quicker settings, eV": 0.01, "the path's highest hop that moves the guest": {"in which": "the guest moves 2.85 Å", "its top over the lowest pair, eV": {"r²SCAN": 3.59, "PBEsol": 3.65, "RPBE": 3.34, "optB86b-vdW": 3.59}}, "directions": "That barrier is for travel in all three dimensions.", "agreement": "r²SCAN, PBEsol, RPBE and optB86b-vdW put the migration barrier from 4.09 to 4.48 eV, a spread of 9% of r²SCAN's value."}, "rates": {"about": "Each is log₁₀ of a rate in s⁻¹, as ν exp(−E/kT) with that functional's energy. ν is 7.2 THz, the frequency in a sine-shaped well of the limiting hop's r²SCAN height, length and mass. That leaves out the entropy and the number of equivalent hops, which can add two or more decades, and an error of 0.1 eV is 0.75 decades at 400 °C.", "one pair's passages over the highest saddle": {"100 °C": {"r²SCAN": -46.5, "PBEsol": -47.7, "RPBE": -42.3, "optB86b-vdW": -46.2}, "400 °C": {"r²SCAN": -20.1, "PBEsol": -20.7, "RPBE": -17.7, "optB86b-vdW": -19.9}, "800 °C": {"r²SCAN": -7.8, "PBEsol": -8.2, "RPBE": -6.3, "optB86b-vdW": -7.7}}}, "the lowest form, in r²SCAN": {"form": "The guest is on a site of Ti, 0.08 Å from its centre. Empty site: Ti (5.2 Å from the guest).", "guest's nearest atoms' distances, Å": {"N": [2.23, 2.26, 2.26], "C": [2.26, 2.27, 2.32]}, "guest's Bader charge, e": 1.28, "guest's Bader volume, Å³": 9.3, "guest's moment, μB": 0.0, "relaxation volume, Å³": 6.2, "atoms around the guest (x y z from it, Å)": "N 0.00 0.03 -2.23; N -2.26 0.02 0.05; C -0.01 -2.26 0.05; N 2.26 0.01 0.05; C 0.00 2.27 0.06; C 0.00 0.01 2.32; Ti -2.14 0.03 -2.12; Ti 2.14 0.01 -2.13; Ti -0.01 2.18 -2.09; Ti 2.14 -2.16 0.02; Ti -2.14 2.17 0.03; Ti -0.01 -2.15 2.17; Ti -0.04 -2.23 -2.09; Ti 2.15 2.18 0.02; Ti -2.14 -2.19 0.00; Ti -0.01 2.17 2.18; Ti -2.13 0.01 2.22; Ti 2.13 0.01 2.23"}, "the highest saddle, in r²SCAN": {"on a hop in which": "an atom of Ti moves 2.92 Å", "that atom's nearest atoms' distances, Å": {"N": [1.86, 2.33], "C": [1.88, 2.14]}, "guest's nearest atoms' distances, Å": {"N": [2.23, 2.25, 2.27], "C": [2.29, 2.31, 2.37]}, "guest's Bader charge, e": 1.28, "guest's Bader volume, Å³": 9.5, "guest's moment, μB": 0.0, "relaxation volume, Å³": 11.8, "atoms around the guest (x y z from it, Å)": "N -0.01 0.07 -2.23; N 2.25 0.07 0.05; N -2.27 0.08 0.03; C -0.01 2.29 0.05; C 0.01 0.08 2.31; C -0.10 -2.37 0.14; Ti -2.25 -1.97 -0.05; Ti 2.12 0.04 -2.13; Ti -0.03 -2.19 -2.07; Ti 2.11 -2.18 0.05; Ti 0.10 -2.01 2.29; Ti -2.14 0.09 -2.17; Ti -0.01 2.23 -2.09; Ti -2.12 0.07 2.21; Ti 2.12 2.21 0.03; Ti -2.14 2.20 0.03; Ti 2.15 0.10 2.22; Ti -0.01 2.21 2.17"}, "path": {"about": "Energies here are r²SCAN's with the quicker settings, over form A, which is the lowest with the final ones. These hops can be repeated without end, and each round advances the guest by 3.02 Å along [1 1 0] on average.", "forms": {"A": {"energy, eV": 0.0, "form": "The guest is on a site of Ti, 0.08 Å from its centre. Empty site: Ti (5.2 Å from the guest)."}, "B": {"energy, eV": 0.23, "form": "The guest is on a site of Ti, 0.07 Å from its centre. Empty site: Ti (4.3 Å from the guest)."}, "C": {"energy, eV": 0.0, "form": "The guest is on a site of Ti, 0.07 Å from its centre. Empty site: Ti (5.3 Å from the guest)."}, "D": {"energy, eV": 0.2, "form": "The guest is on a site of Ti, 0.11 Å from its centre. Empty site: Ti (2.9 Å from the guest)."}, "E": {"energy, eV": 0.28, "form": "The guest is on a site of Ti, 0.06 Å from its centre. Empty site: Ti (3.0 Å from the guest)."}}, "hops": [{"from": "A", "to": "B", "in which": "an atom of Ti moves 2.92 Å", "top, eV": 3.76}, {"from": "B", "to": "C", "in which": "an atom of Ti moves 2.92 Å", "top, eV": 4.35}, {"from": "C", "to": "D", "in which": "an atom of Ti moves 2.88 Å", "top, eV": 3.78}, {"from": "D", "to": "E", "in which": "an atom of Ti moves 2.96 Å", "top, eV": 4.21}, {"from": "E", "to": "D", "in which": "an atom of Ti moves 2.96 Å", "top, eV": 4.21}, {"from": "D", "to": "D", "in which": "the guest moves 2.85 Å", "top, eV": 3.56}, {"from": "D", "to": "C", "in which": "an atom of Ti moves 2.88 Å", "top, eV": 3.78}, {"from": "C", "to": "B", "in which": "an atom of Ti moves 2.92 Å", "top, eV": 4.35}, {"from": "B", "to": "A", "in which": "an atom of Ti moves 2.92 Å", "top, eV": 3.76}]}, "run_times": ["r²SCAN relaxation of the perfect supercell, in our DFT code (128 atoms): 63 s on 16 vCPUs (AMD EPYC).", "r²SCAN single points at the full cutoff, on the fine mesh with a search for lower electronic states, and on the coarse mesh, in our DFT code, 2 runs (127 to 128 atoms): 909 to 1,407 s each on 16 vCPUs (AMD EPYC).", "single points in PBEsol, RPBE, optB86b-vdW, in our DFT code, 2 runs (127 to 128 atoms): 143 to 156 s each on 8 vCPUs (AMD EPYC).", "relaxations of a reference crystal or molecule in each functional, in our DFT code, 10 runs (2 to 8 atoms): 5 to 119 s each on 8 vCPUs (AMD EPYC).", "a search for forms and paths with the learned potential PET-OMat-S 1.0, which only proposes structures (127 atoms): 619 s on 8 vCPUs (Intel Xeon).", "a stretch of the search for the lowest path, which is many r²SCAN relaxations and elastic bands, in our DFT code (127 atoms): 293 s on one H100.", "r²SCAN single points at the full cutoff, on the fine mesh with a search for lower electronic states, and on the coarse mesh, in our DFT code, 8 runs (127 to 128 atoms): 37 to 57 s each on one H100.", "single points in PBEsol, RPBE, optB86b-vdW, in our DFT code, 2 runs (127 to 128 atoms): 18 to 42 s each on one H100.", "a search for single sites' forms with the learned potential PET-OMat-S 1.0, which only proposes structures, 2 runs (127 to 128 atoms): 68 to 212 s each on 4 vCPUs (AMD EPYC, Intel Xeon).", "r²SCAN relaxations of one site, in our DFT code, 2 runs (127 to 128 atoms): 204 to 420 s each on 8 vCPUs (AMD EPYC, Intel Xeon Platinum 8259CL)."]}